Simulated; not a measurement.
{"formula": "CaLa2Sn9", "space_group": "P4/mmm", "property": "optical response and colour of a metal", "method": {"name": "r²SCAN", "program": "dft", "known_error": "In our tests on 21 metals, its reflectance near 633 nm missed the measured one by 4 percentage points in the median, but by 19 to 28 in copper, TiN and AuAl₂, and in an earlier test by 38 in VN."}, "notes": ["The spectrum is that of independent particles, without local fields or spin–orbit coupling. The free electrons' damping isn't calculated, but taken as 0.1 eV. The transitions between bands are smeared by 0.1 eV, and their lifetimes, which would smooth peaks and dips, are left out.", "A reflectance is a flat surface's at normal incidence, and the colour is that of its mirror reflection in daylight. They and ε are means over polarisations. The film is free-standing and has that mean ε, and the sunlight is AM1.5G. The sphere is far smaller than the wavelength, and a value for a range is a mean over photon energy.", "r²SCAN misplaces the f levels of La, so the transitions from or to them are unreliable.", "The lowest plasmon is taken as the first energy at which ε₁ rises through zero with an ε₂ under 2, or under 5 if that zero is sharp. The strongest peak of energy loss can lie far higher. Over 8 eV ε₁ often grazes zero, so the plasmon can be many eV wide, and another zero could have counted. Its energy hasn't been tested against measurement.", "The remaining notes are on the crystal's structure and ground state.", "r²SCAN puts grey tin, the reference for Sn, about 0.1 eV per atom too far below white tin, the metal (against the real difference in Mehl et al., arXiv:2010.07168). So a metal's formation energy can be about 0.1 eV too high for each Sn atom, as our fit to measured intermetallics also finds, with a wide scatter. That changes its energy above the hull only where elemental Sn is a competing phase."], "structure": {"cell": {"a": 4.782, "c": 14.321}, "sites": [["Ca", "1a", 0, 0, 0], ["La", "2g", 0, 0, 0.3336], ["Sn", "1c", 0.5, 0.5, 0], ["Sn", "2e", 0, 0.5, 0.5], ["Sn", "2h", 0.5, 0.5, 0.3301], ["Sn", "4i", 0, 0.5, 0.1622]], "relaxed_in": "r²SCAN", "starting_structure": "a calculated one from the Alexandria database"}, "values": {"unscreened_plasma_energy_of_free_electrons_eV": 6.19, "polarisation_of_plasmon_and_onset": "none, as they are those of the mean ε", "lowest_plasmon_eV": 13.39, "interband_onset_eV": null, "reflectance_percent": {"450 nm": 69, "550 nm": 74, "633 nm": 77, "650 nm": 77}, "permittivity_at_633_nm": {"ε1": -22, "ε2": 21}, "interband_ε2": {"0.5 eV": 79, "0.75 eV": 70, "1 eV": 67, "1.25 eV": 45, "1.5 eV": 35, "2 eV": 19, "3 eV": 10, "5 eV": 5.9}, "plasmonic_quality_−ε1/ε2_at_633_nm": 1.1, "colour_CIELAB": {"L*": 89, "a*": 1, "b*": 4, "C*": 4}, "sunlight_absorbed_by_an_opaque_piece_percent": 23, "daylight_through_a_10_nm_film_percent": 20, "width_of_hyperbolic_range_eV": 0.0, "absorption_of_a_small_sphere_in_water_um2_per_um3": {"400 to 700 nm": 13, "700 to 1350 nm": 2.3}, "mean_interband_ε2_from_800_to_2500_nm": 58}, "ground_state": {"method": "r²SCAN", "program": "dft", "energy_above_hull_meV_per_atom": 19, "magnetic_order": "none"}, "notes_on_the_results": {"notes": ["With the transitions between bands, the lowest plasmon lies at 13.39 eV, where the mean ε₁ rises through zero and ε₂, with the free electrons' part, is 0.21.", "The mean ε₂ of the transitions between bands is already over 1 at 0.3 eV, the lowest energy that is looked at, so no onset is given. A clear window, in which it stays under 1 just above the plasmon, is looked for only where the plasmon lies under 5 eV.", "The absorption of a small sphere of it in water has no strong, clear peak between 0.5 and 5 eV, but rises to 89 μm² per μm³ by 5 eV. The sphere's plasmon needs ε₁ near −3.5 and a small ε₂."]}, "run_times": {"this_property": ["r²SCAN single point with independent-particle optics (12 atoms, 243 k-points, 200 bands, k·p interpolation between the k-points): 2.6 min on 4 vCPUs (AMD EPYC)."]}}